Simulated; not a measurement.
{"formula": "NiAsP", "space_group": "P2_13", "property": "Bader charges", "method": {"name": "r²SCAN, with Bader's analysis of the density", "program": "our DFT code", "known_error": "In our tests on over 100 crystals, our DFT code's and VASP's mean charges of an element differed by 0.01 e in the median, and by about 0.3 e at most, in perchlorates, where our DFT code's match a calculation with all the electrons."}, "notes": ["A Bader charge is not an oxidation state: in a salt it's usually smaller, and in an alloy it also counts how the atoms share the space.", "Our own script averages the atoms' charges, and gives any maximum of the density on a bond between two like atoms of a non-metal or metalloid to those atoms.", "Electrons between the atoms, as in an electride, count as an atom's unless the density has a maximum there."], "structure": {"cell": {"a": 5.595}, "sites": [["Ni", "4a", 0.0096, 0.0096, 0.0096], ["As", "4a", 0.381, 0.381, 0.381], ["P", "4a", 0.619, 0.619, 0.619]], "relaxed_in": "r²SCAN", "starting_structure": "a calculated one from the Open Quantum Materials Database"}, "values": {"mean_charges_e": {"Ni": 0.14, "As": 0.06, "P": -0.2}, "mean_basin_volumes_Å3": {"Ni": 11.0, "As": 16.8, "P": 16.0}}, "ground_state": {"method": "r²SCAN", "program": "our DFT code", "energy_above_hull_meV_per_atom": 32, "magnetic_order": "none"}, "notes_on_the_results": {"notes": ["The remaining notes are on the crystal's structure and ground state.", "Another structure of this formula, one from Alexandria in space group P2_1/c, lies 15 meV per atom below the crystal."]}, "run_times": {"this_property": ["Our DFT code, r²SCAN single point with Bader charges (12 atoms, 500 k-points): 46 s on 4 vCPUs (Intel Xeon)."]}}